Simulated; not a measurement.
{"formula": "Sr2RhIr3Sn4", "space_group": "P-4m2", "property": "optical response and colour of a metal", "method": {"name": "r²SCAN", "program": "dft", "known_error": "In our tests on 21 metals, its reflectance near 633 nm missed the measured one by 4 percentage points in the median, but by 19 to 28 in copper, TiN and AuAl₂, and in an earlier test by 38 in VN."}, "notes": ["The spectrum is that of independent particles, without local fields or spin–orbit coupling. The free electrons' damping isn't calculated, but taken as 0.1 eV. The transitions between bands are smeared by 0.1 eV, and their lifetimes, which would smooth peaks and dips, are left out.", "A reflectance is a flat surface's at normal incidence, and the colour is that of its mirror reflection in daylight. They and ε are means over polarisations. The film is free-standing and has that mean ε, and the sunlight is AM1.5G. The sphere is far smaller than the wavelength, and a value for a range is a mean over photon energy.", "The lowest plasmon is taken as the first energy at which ε₁ rises through zero with an ε₂ under 2, or under 5 if that zero is sharp. The strongest peak of energy loss can lie far higher. Over 8 eV ε₁ often grazes zero, so the plasmon can be many eV wide, and another zero could have counted. Its energy hasn't been tested against measurement."], "values": {"unscreened_plasma_energy_of_free_electrons_eV": 3.49, "least_unscreened_plasma_energy_over_polarisations_eV": 2.01, "polarisation_of_plasmon_and_onset": "across c", "lowest_plasmon_eV": 12.47, "interband_onset_eV": null, "reflectance_percent": {"450 nm": 49, "550 nm": 55, "633 nm": 59, "650 nm": 61}, "permittivity_at_633_nm": {"ε1": -6.0, "ε2": 14}, "interband_ε2": {"0.5 eV": 73, "0.75 eV": 53, "1 eV": 38, "1.25 eV": 31, "1.5 eV": 23, "2 eV": 13, "3 eV": 7.5, "5 eV": 5.7}, "plasmonic_quality_−ε1/ε2_at_633_nm": 0.44, "colour_CIELAB": {"L*": 79, "a*": 0, "b*": 6, "C*": 6}, "sunlight_absorbed_by_an_opaque_piece_percent": 39, "daylight_through_a_10_nm_film_percent": 33, "width_of_hyperbolic_range_eV": 0.0, "absorption_of_a_small_sphere_in_water_um2_per_um3": {"400 to 700 nm": 25, "700 to 1350 nm": 5.2}, "mean_interband_ε2_from_800_to_2500_nm": 42}, "structure": {"cell": {"a": 4.528, "c": 10.85}, "sites": [["Sr", "2g", 0, 0.5, 0.2448], ["Rh", "1a", 0, 0, 0], ["Ir", "1b", 0.5, 0.5, 0], ["Ir", "2g", 0, 0.5, 0.6308], ["Sn", "1c", 0.5, 0.5, 0.5], ["Sn", "1d", 0, 0, 0.5], ["Sn", "2g", 0, 0.5, 0.8745]], "relaxed_in": "r²SCAN", "starting_structure": "a calculated one from the Alexandria database"}, "ground_state": {"method": "r²SCAN", "program": "dft", "energy_above_hull_meV_per_atom": 0, "magnetic_order": "none"}, "notes_on_the_results": {"notes": ["The free electrons' plasma energy is 3.49 eV (4.0 across c and 2.0 along c). The plasmon is given for light polarised across c, where the crystal conducts best. That polarisation's ε₁ first rises through zero at 4.00 eV, but with an ε₂ of 4.6 that is too damped to count as a plasmon. With such a loss a zero counts only if its width is under a fifth of its energy, and this one's width is 1.81 eV. The lowest zero that is sharp, or has little loss, is the plasmon at 12.47 eV. By axis, the lowest plasmons are: none under 8 eV (a zero at 4.00 eV is too damped) across c and 5.85 eV (a zero at 0.13 eV is too damped) along c.", "For light polarised across c, the ε₂ of the transitions between bands is already over 1 at 0.3 eV, the lowest energy that is looked at, so no onset is given. A clear window, in which it stays under 1 just above the plasmon, is looked for only where the plasmon lies under 5 eV.", "At 633 nm, depending on the polarisation, it reflects 57% across c and 64% along c, a contrast of 7 points.", "Between 0.5 and 5 eV, a small sphere of it in water absorbs with its most prominent peak at 3.72 eV, where its cross-section for each volume is 60 μm² per μm³ and ε is −1.4 + 5.3i for the polarisation that absorbs most. The sphere's plasmon needs ε₁ near −3.5 and a small ε₂.", "From 0.3 eV, the lowest energy that is looked at, to 0.81 eV, ε₁ is negative for one polarisation and positive for another, and that is the widest of several such stretches. But to count as hyperbolic it has to be larger in size than ε₂ in both, and no such range is 0.05 eV wide. Within that stretch it comes nearest at 0.36 eV, where ε is −66 + 91i across c and 49 + 95i along c."]}, "run_times": {"this_property": ["r²SCAN single point with independent-particle optics (10 atoms, 256 k-points, 128-point k-mesh for the optics, 169 bands, k·p interpolation between the k-points): 2.5 min on 4 vCPUs (AMD EPYC)."]}}